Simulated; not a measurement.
{"formula": "Fe3Al2", "space_group": "Fdd2", "property": "magnetic ground state among collinear orders", "method": {"name": "r²SCAN", "program": "dft", "known_error": "On metals of V to Ni other than oxides and halides in our tests, it told rightly whether a magnet has a net moment or is an antiferromagnet in 82 of 96, made strong magnets' net moments 14% too large on average, and gave moments to 13 of 22 that have no magnetic order. Its competing phases and elements may have used one too. Put on one zero, their energies agreed within 0.13 meV per atom in nine of ten, but about one magnetic run in fifty ended in another state."}, "notes": ["The moments are spins alone, and a site's is that within a sphere whose radius is about 0.4 of its atom's shortest bond.", "A label such as Fe1 counts that element's sites, in the structure's order.", "Moments that are too large can reverse the polarisation's sign, as they do in iron.", "r²SCAN puts the magnetic metals Cr, Fe and Co too low in energy beside many of their compounds, so one that has been made can seem unstable, most of all where that element is among its competing phases.", "In our tests r²SCAN made most magnetic metals' net moments too large, a few by over half. A weak moment can be several times too large, and even a large one may not be real."], "caution": "Some of these results are doubtful; see the notes after them.", "structure": {"cell": {"a": 8.737, "b": 12.414, "c": 4.671}, "sites": [["Fe", "8a", 0, 0, 0], ["Fe", "16b", 0.0333, 0.0983, 0.4624], ["Al", "16b", 0.0264, 0.1985, 0.9391]], "relaxed_in": "r²SCAN", "starting_structure": "a calculated one from the Alexandria database"}, "values": {"magnetic_order": "ferromagnetic", "kind_of_order_is_decided_in_this_method": true, "net_moment_μB_per_formula_unit": 7.28, "magnetisation_T": 1.34, "site_moments_μB": {"Fe1": 2.56, "Fe2": 2.6, "Al": -0.09}, "spin_polarisation_at_fermi_level_percent": -58, "list_of_orders": [{"order": "parallel spins", "energy_meV_per_magnetic_atom": 0}, {"order": "spins opposed in none of the Fe1–Fe2 pairs at 2.50 Å and half of the Fe2–Fe2 pairs at 2.56 Å", "energy_meV_per_magnetic_atom": 90}, {"order": "spins opposed in none of the Fe1–Fe2 pairs at 2.50 Å and 1/4 of the Fe2–Fe2 pairs at 2.56 Å", "energy_meV_per_magnetic_atom": 143}, {"order": "spins opposed in all of the Fe1–Fe2 pairs at 2.50 Å and 1/4 of the Fe2–Fe2 pairs at 2.56 Å", "energy_meV_per_magnetic_atom": 179}]}, "ground_state": {"method": "r²SCAN", "program": "dft", "energy_above_hull_meV_per_atom": 82}, "notes_on_the_results": {"notes": ["By their coarse meshes of k-points, the list's energies can be several meV off.", "The polarisation is averaged over about 0.1 eV, and is negative since it favours the minority spin.", "This is the lowest state found from 11 collinear starts. The list's distances and energies, per Fe, are from rougher runs with fewer k-points, on the structure relaxed from parallel spins. With the two compared states relaxed and with the full k-points, the best other state lies 70 meV per Fe higher. The list leaves out further states, from +181 up."]}}